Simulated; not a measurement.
{"formula": "NH4VO2(HPO4)", "space_group": "Pca2_1", "property": "band gap", "method": {"name": "HSE06, without phonons or spin–orbit coupling, but for the values that name the coupling", "program": "dft", "known_error": "In our tests on 25 oxides of early transition metals to which it gave 2 to 4 eV, HSE06 missed the measured gap, mostly an edge of absorption, by 0.4 eV on average, and was usually too wide."}, "structure": {"cell": {"a": 6.753, "b": 8.59, "c": 9.129}, "sites": [["N", "4a", 0.2277, 0.2035, 0], ["H", "4a", 0.1232, 0.1801, 0.4903], ["H", "4a", 0.1631, 0.2256, 0.9004], ["H", "4a", 0.1618, 0.1067, 0.0448], ["H", "4a", 0.2101, 0.2981, 0.0682], ["H", "4a", 0.2257, 0.9082, 0.9039], ["V", "4a", 0.0337, 0.5193, 0.7616], ["P", "4a", 0.1857, 0.8081, 0.1937], ["O", "4a", 0.019, 0.7034, 0.2545], ["O", "4a", 0.0405, 0.5461, 0.9333], ["O", "4a", 0.1203, 0.7132, 0.6816], ["O", "4a", 0.1265, 0.8841, 0.0516], ["O", "4a", 0.2097, 0.4474, 0.2075], ["O", "4a", 0.2177, 0.9428, 0.3065]], "relaxed_in": "r²SCAN+rVV10", "starting_structure": "a measured one from the Crystallography Open Database"}, "values": {"band_gap_eV": 3.95, "gap_type": "direct", "valence_top_at": "Γ", "conduction_bottom_at": "Γ", "least_direct_gap_eV": 3.95, "band_gap_with_spin_orbit_eV": 3.95}, "ground_state": {"method": "r²SCAN+rVV10", "program": "dft", "energy_above_hull_meV_per_atom": 6, "band_gap_eV": 2.7, "magnetic_order": "none"}, "notes_on_the_results": {"notes": ["Spin–orbit coupling doesn't change the gap in r²SCAN on this structure, and so is taken not to change HSE06's."]}, "run_times": {"this_property": ["HSE06 single point with band energies (56 atoms, 24 k-points, bands at 4 k-points): 42 s on 32 vCPUs (AMD EPYC).", "r²SCAN single point (56 atoms, 24 k-points): 31 s on 4 vCPUs (AMD EPYC).", "r²SCAN single point (56 atoms, 72 k-points): 17 s on 16 vCPUs (AMD EPYC).", "r²SCAN single point with band energies, 2 runs (56 atoms, 24 k-points): 18 s (bands at 10 k-points) and 31 s (bands at 60 k-points) on 16 vCPUs (AMD EPYC).", "r²SCAN+SOC single point with band energies (56 atoms, 24 k-points, with a search for the band edges over many further k-points): 3.4 min on 16 vCPUs (AMD EPYC).", "Together these used 96 vCPU-minutes.", "Of these, the runs added for a study of the band edges with spin–orbit coupling (methods run: r²SCAN, r²SCAN+SOC) used 74 vCPU-minutes.", "A calculation may also rest on runs that weren't added for it."]}}